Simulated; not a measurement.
{"formula": "Ba4BiAsCl2", "space_group": "P2/m", "property": "refractive index and optical absorption", "method": {"name": "r²SCAN with spin–orbit coupling, by independent particles, with the shift that would give HSE06's gap without the coupling, and without excitons, local fields or phonons", "program": "dft", "known_error": "In our tests it missed 15 measured gaps of compounds of Tl, Pb or Bi by 0.4 eV on average, mostly too low, and eight refractive indices were 4% too high."}, "notes": ["Each transition is smeared by 0.1 eV, which limits how well an onset is placed.", "The remaining notes are on the crystal's structure and ground state.", "The ground state's two gaps alone don't show whether spin–orbit coupling has inverted the bands.", "Without spin–orbit coupling, the gap in r²SCAN+rVV10 of a compound of Pb, Bi or Po can be far wider than the real one, as it is in PbTe and Bi₂Te₃.", "With spin–orbit coupling a gap in r²SCAN+rVV10 is usually too narrow, unless the bands are inverted, so it needn't be nearer the real one than the gap without."], "values": {"refractive_index_at_long_wavelengths": 2.58, "electronic_permittivity": 6.65, "refractive_index_at_589_nm": 2.78, "refractive_index_at_589_nm_by_polarisation": {"along b": 2.58, "along c": 2.8, "perpendicular to the bc plane": 2.97}, "birefringence_at_long_wavelengths": 0.047, "birefringence_at_589_nm": 0.394, "abbe_number": null, "onset_of_direct_absorption_at_1_per_μm_eV": 1.08, "onset_above_band_gap_eV": 0.16, "onset_of_direct_absorption_at_10_per_μm_eV": 1.92, "direct_absorption_at_589_nm_per_μm": 14, "efficiency_of_an_ideal_solar_cell_0.5_μm_thick_by_direct_absorption_percent": 26.7}, "structure": {"cell": {"a": 7.873, "b": 4.872, "c": 8.469, "beta": 111.07}, "sites": [["Ba", "2m", 0.2402, 0, 0.737], ["Ba", "2n", 0.2443, 0.5, 0.2607], ["Bi", "1a", 0, 0, 0], ["As", "1f", 0, 0.5, 0.5], ["Cl", "1e", 0.5, 0.5, 0], ["Cl", "1g", 0.5, 0, 0.5]], "relaxed_in": "r²SCAN+rVV10", "starting_structure": "a calculated one from the Alexandria database"}, "ground_state": {"method": "r²SCAN+rVV10", "program": "dft", "energy_above_hull_meV_per_atom": 62, "magnetic_order": "none"}, "notes_on_the_results": {"notes": ["Every transition is moved up by 0.30 eV, which without the coupling would make the least direct gap 1.20 eV, as in HSE06. The coupling narrows r²SCAN's least direct gap by 0.28 eV, to 0.62 eV, which the shift makes 0.92 eV. It narrows r²SCAN's band gap by 0.29 eV, and the same change turns the 1.20 eV in HSE06 into 0.92 eV.", "Some polarisation reaches 1 per μm at 0.94 eV, and at 1.25 eV all of them do, a spread of 0.30 eV. The first polarisation lies along b and the last at 13° from a, 90° apart.", "Up to 8 eV, the mean ε₂, smoothed by 0.1 eV, has a peak of 6.0 at 5.0 eV.", "Light of 589 nm lies above the direct gap, so the index there is the real part of a complex one, which we haven't tested and which can change fast with the wavelength. The mean index doesn't rise from 656 nm to 486, where it is 2.82 and 2.62, so it has no Abbe number.", "Sunlight (AM1.5G) offers 52.1 mA/cm² above the band gap of 0.92 eV, of which a film 500 nm thick on a mirror, with no reflection at its front, absorbs 46.4. With only the radiative loss of a perfect absorber with that gap, a film's efficiency would be 26.7%.", "Without the coupling, by the same functional and shift, absorption would reach 1 per μm at 1.34 eV, which is 0.14 eV above its band gap of 1.20 eV; the spread between polarisations would be 0.41 eV; at 589 nm the absorption would be 11 per μm and the index 2.82; a film's efficiency would be 29.5%."]}, "run_times": {"this_property": ["r²SCAN single point, 2 runs (8 atoms): 10 s (32 k-points) and 29 s (120 k-points) on 4 vCPUs (Intel Xeon).", "r²SCAN single point with band energies (8 atoms, 80 k-points, bands at 137 k-points): 10 s on 16 vCPUs (Intel Xeon).", "r²SCAN single point with band energies (8 atoms, 80 k-points, bands at 10 k-points): 19 s on 4 vCPUs (Intel Xeon).", "HSE06 single point with band energies (8 atoms, 54 k-points, bands at 6 k-points): 50 s on 16 vCPUs (Intel Xeon).", "r²SCAN+SOC single point with band energies (8 atoms, 54 k-points, with a search for the band edges over many further k-points): 17 s on 16 vCPUs (Intel Xeon).", "r²SCAN+SOC ground state and band symmetries (8 atoms, 96 k-points): 83 s on 16 vCPUs (Intel Xeon).", "r²SCAN+SOC single point with independent-particle optics (8 atoms, 128 k-points, 1,024-point k-mesh for the optics, 228 bands): 11 min on 16 vCPUs (Intel Xeon).", "r²SCAN single point with independent-particle optics (8 atoms, 128 k-points, 1,024-point k-mesh for the optics, 114 bands): 57 s on 16 vCPUs (Intel Xeon).", "r²SCAN single point with independent-particle optics (8 atoms, 120 k-points, 114 bands, k·p interpolation between the k-points): 90 s on 4 vCPUs (Intel Xeon).", "Together these used 4.0 vCPU-hours."]}}